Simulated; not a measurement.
{"formula": "CrI2Br", "space_group": "C2/m", "property": "orbital make-up of the electronic states", "method": {"name": "r²SCAN+U+rVV10 (U = 1 eV on Cr), with Löwdin's projections of the states", "program": "our DFT code", "known_error": "In our tests on eleven compounds of Cr to Ni, VASP's U, which acts on other orbitals than our DFT code's, gave the d states 1 to 9 points more of the valence edge, in one made the lowest empty state another band's, and moved the d states' centre up by up to 0.4 eV and the anion's p down by up to 0.6 in the five where those were compared, while another choice of orbitals often changes a share by 10 to 60% of itself."}, "notes": ["Our DFT code projects the states on free atoms' orbitals, made orthogonal by Löwdin's method, and our own script averages over energy, so counts and shares are approximate.", "A shell's centre is the mean energy of the middle 80% of its filled states, over all its element's atoms, and its marks are the means around their 10% and 90% points. Its count includes its share of the bonds, so a formally empty shell has one too.", "Energies are from the valence-band top, and states are counted down to −17 eV. A shell may have gaps between its marks, so its centre is a mean and needn't be a level. Weight in a distant band can pull a mark far out, and the centre too.", "The U lowers the filled states of the shell that it acts on and raises the empty ones, so these figures depend on its size.", "The shares of the highest filled and the lowest empty state are means over any states that are degenerate with them. Those within 0.3 eV can differ, since a flatter band nearby can outweigh that state.", "The rest of the states lies in shells that aren't named, such as most elements' outer s, or in no orbital, as between the atoms. Most metals' empty p shells aren't projected on, so their neighbours' counts and shares take in part of that weight.", "These states are calculated without spin–orbit coupling, which would split Br 4p and I 5p.", "The remaining notes are on the crystal's structure and ground state.", "In our tests on five chlorides and bromides, the gap in r²SCAN with a U was up to 1.5 eV too narrow.", "r²SCAN+U+rVV10 can choose the wrong magnetic order, or give one to a crystal that really has none."], "structure": {"cell": {"a": 6.848, "b": 11.48, "c": 6.944, "beta": 108.26}, "sites": [["Cr", "4g", 0, 0.1612, 0], ["I", "8j", 0.2516, 0.1741, 0.7632], ["Br", "4i", 0.2078, 0, 0.2202]], "relaxed_in": "r²SCAN+U+rVV10 (U = 1 eV on Cr)", "starting_structure": "a calculated one from the Open Quantum Materials Database"}, "values": {"filled_shells": {"Cr 3d": {"electrons_per_atom": 4.6, "centre_eV": -2.69, "lower_mark_eV": -4.4, "upper_mark_eV": -1.4}, "I 5p": {"electrons_per_atom": 5.2, "centre_eV": -2.15, "lower_mark_eV": -4.0, "upper_mark_eV": -0.6}, "Br 4p": {"electrons_per_atom": 5.4, "centre_eV": -2.89, "lower_mark_eV": -4.4, "upper_mark_eV": -1.2}}, "shares_within_0.3_eV_of_the_valence_band_top_percent": {"I 5p": 89, "Br 4p": 5, "Cr 3d": 5, "the rest": 1}, "shares_within_0.3_eV_of_the_conduction_band_bottom_percent": {"Cr 3d": 52, "I 5p": 32, "Br 4p": 11, "the rest": 5}, "shares_of_the_highest_filled_state_percent": {"I 5p": 92, "Br 4p": 6, "Cr 3d": 2}, "shares_of_the_lowest_empty_state_percent": {"Cr 3d": 60, "I 5p": 20, "Br 4p": 14, "the rest": 7}, "other_spins_edge_below_the_valence_band_top_eV": 0.15, "other_spins_edge_above_the_conduction_band_bottom_eV": 1.52, "top_and_bottom_have_opposite_spins": false}, "ground_state": {"method": "r²SCAN+U+rVV10", "program": "our DFT code", "energy_above_hull_meV_per_atom": 9, "magnetic_order": "ferromagnetic"}, "run_times": {"this_property": ["Our DFT code, r²SCAN+U+rVV10 single point with density of states (8 atoms, 100 k-points, 900-point k-mesh for the density of states, spin-polarised): 2.1 min on 16 vCPUs (Intel Xeon)."]}}